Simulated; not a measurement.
{"formula": "Na2Er2B2TeO10", "space_group": "P2_1/c", "property": "band gap under pressure", "method": {"name": "r²SCAN, from cells of slightly less and more volume with the shape and atoms relaxed, at 0 K", "program": "our DFT code", "known_error": "In our tests of r²SCAN on nine mostly stiff crystals without moments, the gap's dE/d ln V was on average 1.0 eV from the measured one and its dE/dP 7 meV per GPa, though a soft crystal's error per GPa can be many times that; none of those tests used our PAW files with 4f in the core."}, "notes": ["With 4f held in the core, the band edges are those of the other electrons, and the real crystal may have a 4f level between them.", "The slopes leave out spin–orbit coupling, which can change them.", "The remaining notes are on the crystal's structure and ground state.", "Er is calculated as trivalent, with its 4f electrons held in the core, so their moment and levels are left out. Its PAW file is pslibrary's, regenerated with an added f projector that was set by agreement with VASP.", "The gap in r²SCAN is usually too narrow, but the 4f levels that are left out, above all Pr's and Tb's, can really lie inside a wide gap, and make the real one narrower still.", "The ground state's values with spin–orbit coupling are our DFT code's without it, plus the changes that VASP finds in r²SCAN, since our DFT code can't add it with our PAW files that hold 4f electrons in the core."], "caution": "Some of these results are doubtful; see the notes after them.", "values": {"gap_slope_with_pressure_meV_per_GPa": null, "gap_slope_with_log_volume_eV": null, "least_direct_gap_slope_with_log_volume_eV": -3.49, "hydrostatic_bulk_modulus_GPa": 112}, "structure": {"cell": {"a": 6.267, "b": 9.862, "c": 6.685, "beta": 103.7}, "sites": [["Na", "4e", 0.414, 0.1106, 0.8308], ["Er", "4e", 0.1263, 0.6667, 0.0225], ["B", "4e", 0.3372, 0.0998, 0.372], ["Te", "2a", 0, 0, 0], ["O", "4e", 0.006, 0.1508, 0.8219], ["O", "4e", 0.1609, 0.6167, 0.3628], ["O", "4e", 0.1975, 0.0609, 0.4905], ["O", "4e", 0.2915, 0.0615, 0.1622], ["O", "4e", 0.4794, 0.6726, 0.0542]], "relaxed_in": "r²SCAN", "starting_structure": "a measured one from the Crystallography Open Database"}, "ground_state": {"method": "r²SCAN", "program": "our DFT code", "energy_above_hull_meV_per_atom": 0, "band_gap_eV": 3.92, "band_gap_with_spin_orbit_eV": 3.92, "magnetic_order_without_4f_moments": "none"}, "notes_on_the_results": {"notes": ["With 2% less and more volume (steps of 0.02 in ln V), and the shape and atoms relaxed, the pressure changes by +2.30 and −2.17 GPa, which is a bulk modulus of 112 GPa. Each 1% of volume changes a by 0.35%, b by 0.26% and c by 0.32%, and the angles too.", "The r²SCAN gap changes by +77 meV when squeezed and by −86 meV when stretched. Those make no single slope, as the top of the valence bands moves to another k-point when squeezed. The squeezed side alone gives a dE/d ln V of −3.83 eV and the stretched side −4.29, and neither counts as a result.", "The least direct gap changes by +66 meV when squeezed and by −74 meV when stretched, so its dE/d ln V is −3.49 eV and its dE/dP is 31.2 meV per GPa."]}, "run_times": {"this_property": ["Our DFT code, r²SCAN relaxation in a fixed cell, 7 runs (34 atoms, 100 k-points): from 42 s (3 steps) to 2.8 min (6 steps) on 16 vCPUs (Intel Xeon), summing to 10 min.", "Our DFT code, r²SCAN single point with band energies, 3 runs (34 atoms, 24 k-points, bands at 35 k-points): 10 to 23 s each on 16 vCPUs (Intel Xeon), summing to 52 s.", "Together these used 3.0 vCPU-hours."]}}